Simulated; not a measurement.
{"formula": "KCeCr2O8", "space_group": "P-3m1", "property": "magnetic ground state among collinear orders", "method": {"name": "r²SCAN+U (U = 1 eV on Ce and 1 eV on Cr)", "program": "dft", "known_error": "On oxides and halides of Ce and uranium we have tested it on only two measured magnets, which are too few to give its error."}, "notes": ["The moments are spins alone, and a site's is that within a sphere whose radius is about 0.4 of its atom's shortest bond.", "In our tests on UO₂, CeO₂ and CeF₃, the gap in r²SCAN+U was about 1 to 3 eV too narrow (against the measured gaps in Chen and Kaltsoyannis, J. Phys. Chem. C 126, 11426, 2022; Lukens et al., Chemical Science, 2023; and Itoh et al., Journal of Luminescence, 2009)."], "caution": "Some of these results are doubtful; see the notes after them.", "values": {"magnetic_order": "ferromagnetic", "kind_of_order_is_decided_in_this_method": false, "net_moment_μB_per_formula_unit": 1.0, "magnetisation_T": 0.053, "site_moments_μB": {"Ce": 0.94}, "list_of_orders": [{"order": "spins opposed in 2/3 of the Ce–Ce pairs at 5.80 Å and all at 7.62 Å", "energy_meV_per_magnetic_atom": 0.0}, {"order": "parallel spins", "energy_meV_per_magnetic_atom": 0}, {"order": "spins opposed in none of the Ce–Ce pairs at 5.80 Å and all at 7.62 Å", "energy_meV_per_magnetic_atom": 0.0}, {"order": "spins opposed in 2/3 of the Ce–Ce pairs at 5.80 Å and none at 7.62 Å", "energy_meV_per_magnetic_atom": 0.1}]}, "structure": {"cell": {"a": 5.796, "c": 7.617}, "sites": [["K", "1a", 0, 0, 0], ["Ce", "1b", 0, 0, 0.5], ["Cr", "2d", "1/3", "2/3", 0.2241], ["O", "2d", "1/3", "2/3", 0.0152], ["O", "6i", 0.1778, 0.8222, 0.2966]], "relaxed_in": "r²SCAN+U (U = 1 eV on Ce and 1 eV on Cr)", "starting_structure": "a calculated one from the Alexandria database"}, "ground_state": {"method": "r²SCAN+U", "program": "dft", "energy_above_hull_meV_per_atom": 63}, "notes_on_the_results": {"notes": ["By their coarse meshes of k-points, the list's energies can be several meV off.", "The lowest orders that were compared lie within 1 meV per magnetic atom of each other, so in this method the crystal would order only below about 10 K, if at all, unless other pairs of spins couple more strongly.", "The magnetic order is undecided, since the lowest states are too close to rank with confidence. One of them has opposed spins and no net moment, and the values are for another.", "This is the lowest state found from ten collinear starts. The list's distances and energies, per Ce, are from rougher runs with fewer k-points, on the structure relaxed from parallel spins. With the full k-points, and relaxed only where that promised a gain, the best other state lies within 0.1 meV per Ce of it. The list leaves out the state without moments, which lies at +743.", "The electrons with a U may settle in several states, and this is the lowest that a search found in this cell. The moment on Ce is the spin alone, without the orbital moment, which opposes the spin and is usually larger. A run that starts from free atoms' orbitals, with high parallel spins, ends instead in a metal. That lies 4 meV per atom above the lowest state that a search of the orbitals finds, with both on a starting guess that a learned potential had relaxed and DFT hadn't."]}}